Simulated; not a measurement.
{"molecule": "Rh(Me-amd)2", "what": "The cross section and rate for the ionisation of bis(N,N'-dimethylacetamidinato)rhodium by electrons, with its polarisability, in the gas", "formula": "C8H18N4Rh", "ligands": {"Me-amd": "N,N'-dimethylacetamidinato"}, "about": "Each species is calculated as one molecule in vacuum, in its lowest form found. Molecules are chosen to fill series, and some have never been made.", "series": ["The ions of M(Me-amd)2, in the gas", "The ions of RhX2, in the gas"], "method": {"structure": "The lowest form found of the neutral, a doublet, from starts that the learned potential OrbMol-v2 proposed. It was relaxed in ωB97X-D3(BJ), in PySCF.", "cross_section": "The binary-encounter-Bethe (BEB) model of Kim and Rudd (Phys. Rev. A 50, 3954), a formula with no fitted constant, on the binding and kinetic energies of Hartree–Fock orbitals from PySCF 2.15.1. Those are in def2-TZVP. The level with the largest share (94%) of the orbital that ωB97X-D3(BJ)'s ion lacks is moved to ωB97M-V's vertical ionisation energy, as is any that lies above that, and the others keep Hartree–Fock's energies, which are often too deep. The rates depend strongly on those levels, so they're rougher than the peak. It's the total over all the ions that a collision gives, but leaves out excitation followed by autoionisation. Orbitals of like energies are listed together. Atoms beyond Ne have that basis uncontracted, and SBKJC core potentials, after Huo and Kim (Chem. Phys. Lett. 319, 576). Ionisation from those cores is left out.", "on_G₀W₀'s_levels": "The same sum, on ωB97X-D3(BJ)'s orbitals in that basis, with their binding energies from PySCF's G₀W₀ (density-fitted, by analytic continuation), and with no level moved. Each estimates a band of the photoelectron spectrum, without spin–orbit coupling, though beyond about 20 eV a real band often breaks up into satellites. Levels that DFT puts deeper than 40 eV only keep DFT's energies, and are marked so. A level's make-up is Löwdin's, in the free atoms' orbitals. Each spin has levels of its own, which only roughly stand for the ion's multiplets.", "dipole_and_polarisability": "ωB97M-V without its VV10 term, in PySCF, with all electrons in x2c-TZVPPall and diffuse functions. The polarisability is the electronic part alone, from the dipole in small static fields."}, "checks_against_measurements": ["On 1 measured peak cross section of a transition metal's compound, BEB on Hartree–Fock's levels is off by 0.30 Å² (2.0%), but that is too few to judge. BEB on G₀W₀'s levels is off by 9.7%.", "The rates, and the cross sections away from the peak, aren't checked.", "On 23 measured first photoelectron bands of transition metals' compounds (mostly closed shells), G₀W₀ is off by a mean of 0.25 eV (2.6%) and at most 0.7 eV, which passes the limit of 5% that was set beforehand. Their deeper levels aren't checked.", "On 16 measured polarisabilities (of hydrides, halides, three metallocenes and OsO4), ωB97M-V is off by a mean of 0.31 Å³ (3.6%), which passes the limit of 6% that was set beforehand, as do its trends. It had no case like this one, so this counts as unchecked."], "vertical_ionisation_energy_eV": {"ωB97M-V": 6.56, "PBE0-D3(BJ)": 6.24, "r²SCAN-D4": 6.12, "B2GP-PLYP-D3(BJ)": 6.29}, "Hartree–Fock_orbitals_[binding_eV,kinetic_eV,electrons]": [[7.9, 51.6, 1], [8.0, 44.7, 1], [8.4, 44.2, 2], [8.7, 60.9, 1, "moved to the ionisation energy"], [9.1, 70.7, 1], [9.4, 60.0, 1], [9.7, 68.9, 1], [10.5, 48.5, 2], [11.3, 77.8, 1], [11.4, 45.9, 2], [11.9, 78.3, 1], [12.3, 33.8, 2], [12.6, 50.1, 2], [13.0, 73.2, 1], [13.1, 40.2, 3], [13.4, 42.8, 1], [14.4, 39.4, 2], [14.5, 43.7, 2], [14.9, 30.0, 6], [15.1, 27.6, 4], [15.5, 26.5, 2], [15.5, 28.4, 4], [16.8, 26.8, 4], [17.5, 32.1, 2], [17.5, 35.1, 4], [17.9, 37.7, 2], [19.1, 41.9, 4], [23.6, 41.8, 4], [25.8, 37.9, 4], [27.0, 38.4, 4], [30.9, 50.1, 4], [34.1, 49.4, 4], [62.0, 65.5, 2], [63.9, 65.0, 2], [65.3, 65.3, 2], [101.3, 43.4, 2], [306.2, 436.0, 16], [422.2, 601.8, 8]], "BEB_cross_section_Å²": {"8 eV": 0.167, "10 eV": 1.07, "12 eV": 2.4, "15 eV": 5.15, "20 eV": 12.0, "30 eV": 22.5, "50 eV": 31.7, "70 eV": 34.0, "100 eV": 33.4, "200 eV": 27.0, "500 eV": 16.1, "1000 eV": 9.82}, "its_peak": {"eV": 78, "Å²": 34.1}, "BEB_rate_coefficient_for_Maxwellian_electrons_m³_per_s": {"kT = 2 eV": {"value": 1.4e-15, "with_the_methods'_highest_and_lowest_ionisation_energies": [1.4e-15, 1.6e-15]}, "kT = 3 eV": {"value": 8.6e-15, "with_the_methods'_highest_and_lowest_ionisation_energies": [8.6e-15, 9e-15]}, "kT = 5 eV": {"value": 4.7e-14, "with_the_methods'_highest_and_lowest_ionisation_energies": [4.7e-14, 4.9e-14]}, "kT = 10 eV": {"value": 2.3e-13, "with_the_methods'_highest_and_lowest_ionisation_energies": [2.3e-13, 2.4e-13]}}, "on_G₀W₀'s_levels": {"G₀W₀_levels_[binding_eV,kinetic_eV,electrons,make-up]": [[6.7, 59.8, 1, "68% N 2p, 21% Rh 4d"], [6.7, 60.2, 1, "72% Rh 4d"], [6.7, 72.2, 1, "78% Rh 4d"], [7.2, 47.2, 1, "86% N 2p"], [7.2, 72.2, 1, "76% Rh 4d"], [7.3, 58.5, 1, "58% Rh 4d, 22% N 2p"], [7.5, 50.5, 1, "69% N 2p"], [7.9, 46.6, 1, "69% N 2p"], [7.9, 77.2, 1, "94% Rh 4d"], [8.3, 77.6, 1, "94% Rh 4d"], [9.3, 50.3, 2, "64% N 2p"], [9.4, 65.7, 1, "77% Rh 4d"], [10.1, 47.8, 2, "65% N 2p"], [11.0, 46.8, 2, "39% N 2p, 27% C 2p"], [11.3, 34.6, 2, "42% C 2p, 36% N 2p"], [11.7, 37.4, 2, "36% C 2p, 26% N 2p"], [12.1, 41.2, 2, "34% C 2p, 24% H 1s"], [13.3, 40.6, 2, "50% C 2p, 27% N 2p"], [13.3, 44.6, 2, "38% C 2p, 36% N 2p"], [13.8, 34.1, 2, "53% C 2p, 32% H 1s"], [14.1, 29.2, 8, "58% C 2p, 34% H 1s"], [14.4, 28.2, 6, "56% C 2p, 30% H 1s"], [15.3, 27.0, 4, "55% C 2p, 20% N 2p"], [15.8, 35.5, 4, "50% C 2p, 25% N 2p"], [16.0, 32.2, 2, "50% C 2p, 25% N 2p"], [16.1, 37.4, 2, "44% C 2p, 26% N 2p"], [17.0, 42.7, 4, "36% C 2p"], [20.8, 43.4, 4, "30% C 2s, 30% H 1s"], [22.7, 38.8, 4, "39% C 2s, 26% H 1s"], [23.5, 39.8, 4, "50% C 2s, 26% H 1s"], [26.1, 50.8, 4, "43% N 2s, 24% C 2p"], [28.7, 50.3, 4, "42% N 2s, 33% C 2s"], [54.9, 65.7, 2, "100% Rh 4p", "DFT's"], [55.9, 65.4, 4, "99% Rh 4p", "DFT's"], [89.0, 44.0, 2, "98% Rh 4s", "DFT's"], [280.2, 435.5, 16, "99% C 1s", "DFT's"], [391.4, 601.3, 8, "100% N 1s", "DFT's"]], "BEB_cross_section_Å²": {"8 eV": 0.677, "10 eV": 2.56, "12 eV": 4.88, "15 eV": 9.14, "20 eV": 17.9, "30 eV": 30.0, "50 eV": 39.6, "70 eV": 41.6, "100 eV": 40.3, "200 eV": 32.0, "500 eV": 18.8, "1000 eV": 11.4}, "its_peak": {"eV": 72, "Å²": 41.6}, "BEB_rate_coefficient_for_Maxwellian_electrons_m³_per_s": {"kT = 2 eV": 3e-15, "kT = 3 eV": 1.6e-14, "kT = 5 eV": 7.5e-14, "kT = 10 eV": 3.2e-13}, "agreement": "Its first level, at 6.70 eV, is 1% above ωB97M-V's vertical ionisation energy without its spin–orbit shift. Its peak is 22% above that on Hartree–Fock's levels, and its rate at kT = 3 eV is 82% above theirs."}, "in_ωB97M-V": {"dipole_moment_D": 0.05, "mean_polarisability_Å³": 26.4}, "atoms_in_ωB97X-D3(BJ)_Å": "Rh 0.000 0.000 0.000; C 2.636 1.959 -0.163; N 1.885 0.730 -0.220; C 2.398 -0.464 -0.482; C 3.841 -0.773 -0.773; N 1.431 -1.371 -0.451; C 1.642 -2.775 -0.685; H 3.114 2.209 -1.128; H 3.422 1.941 0.614; H 1.951 2.782 0.084; H 3.935 -1.250 -1.761; H 4.462 0.131 -0.758; H 4.233 -1.482 -0.027; H 0.683 -3.304 -0.592; H 2.341 -3.225 0.046; H 2.037 -2.980 -1.698; C -2.664 -1.936 0.160; N -1.885 -0.727 0.221; C -2.399 0.470 0.472; C -3.857 0.729 0.732; N -1.430 1.375 0.448; C -1.613 2.788 0.661; H -3.439 -1.901 -0.630; H -1.999 -2.781 -0.068; H -3.170 -2.161 1.118; H -4.202 0.130 1.590; H -4.456 0.425 -0.142; H -4.053 1.788 0.940; H -2.285 3.247 -0.088; H -0.638 3.288 0.575; H -2.012 3.017 1.666", "run_times": ["ωB97X-D3(BJ) relaxations of a neutral species, with its vibrations, and its single points in four functionals and with spin–orbit coupling, and its ions at that structure, its Hartree–Fock orbitals and its dipole in small fields, in PySCF (31 atoms): 5,636 s on 16 vCPUs (AMD EPYC).", "ωB97X-D3(BJ) single points of a neutral and its cation, with the neutral's Hartree–Fock orbitals and G0W0 levels, in PySCF (31 atoms): 1,395 s on 16 vCPUs (AMD EPYC)."]}